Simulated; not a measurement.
{"formula": "Tl3Y2SbSe6", "space_group": "C2/m", "property": "relaxed structure and formation energy", "method": {"name": "r²SCAN+rVV10", "program": "our DFT code"}, "notes": ["A learned potential took the relaxation's first steps, and DFT finished it. No distortion of lower symmetry was looked for, except any that an order of spins or orbitals brings, so the crystal may be unstable against one.", "The values with spin–orbit coupling rest on a further run, with no atom moved. All the others leave it out. In our tests on six compounds, our DFT code and VASP differed by 0.01 eV per atom on average in the coupling's effect on the formation energy.", "The hull is built from a list of measured and predicted phases of these elements, in the same method. Most of those were relaxed by a learned potential and then loosely by DFT, which in a few left the potential's cell as it was.", "In our tests the cohesive energies of 22 transition metals missed by 0.4 eV per atom on average, and a compound carries its elements' errors in proportion.", "Without spin–orbit coupling, which lowers free atoms of Tl, Pb, Bi and Po, the cohesive energy is too high.", "A label such as Tl1 counts that element's sites, in the structure's order.", "Our list of phases has no other structure of this formula, so none was compared.", "Without spin–orbit coupling, a narrow gap in r²SCAN+rVV10 of a compound of Sb, Te, Hg or Tl can be too wide as well as too narrow.", "With spin–orbit coupling a gap in r²SCAN+rVV10 is usually too narrow, so it needn't be nearer the real one than the gap without."], "structure": {"cell": {"a": 7.192, "b": 12.465, "c": 7.997, "beta": 107.43}, "sites": [["Tl", "2a", 0, 0, 0], ["Tl", "4g", 0, 0.3321, 0], ["Y", "4h", 0, 0.1666, 0.5], ["Sb", "2d", 0, 0.5, 0.5], ["Se", "4i", 0.2354, 0, 0.7081], ["Se", "8j", 0.2358, 0.333, 0.7067]], "relaxed_in": "r²SCAN+rVV10", "before_relaxation": {"source": "a calculated one from the Alexandria database", "space_group": "C2/m", "cell": {"a": 7.286, "b": 12.624, "c": 8.087, "beta": 107.47}, "sites": [["Tl", "2a", 0, 0, 0], ["Tl", "4g", 0, 0.3319, 0], ["Y", "4h", 0, 0.1666, 0.5], ["Sb", "2d", 0, 0.5, 0.5], ["Se", "4i", 0.2346, 0, 0.7062], ["Se", "8j", 0.2352, 0.333, 0.7047]]}}, "values": {"formation_energy_eV_per_atom": -1.199, "energy_above_hull_meV_per_atom": 3, "cohesive_energy_eV_per_atom": 4.1, "band_gap_eV": 0.8, "gap_is_direct": false, "least_direct_gap_eV": 1.42, "density_g_per_cm3": 6.73, "volume_Å3_per_atom": 28.5, "magnetic_order": "none", "formation_energy_with_spin_orbit_eV_per_atom": -1.16, "band_gap_with_spin_orbit_eV": 0.65, "least_direct_gap_with_spin_orbit_eV": 1.28, "dimensions_of_bonding": 3, "is_polar": false, "nearest_neighbours_Å": {"Sb–Se": 2.87, "Y–Se": 2.87, "Tl–Se": 3.27}, "neighbours": {"Tl1": "6 Se (2 at 3.27 and 4 at 3.28 Å) [TlSe₆ octahedron, angles 79 to 101°]", "Tl2": "6 Se (2 at 3.27, 2 at 3.28 and 2 at 3.29 Å) [TlSe₆ octahedron, angles 79 to 102°]", "Y": "6 Se at 2.87 Å [YSe₆ octahedron]", "Sb": "6 Se (4 at 2.87 and 2 at 2.88 Å) [SbSe₆ octahedron]", "Se1": "2 Y at 2.87 Å, 1 Sb at 2.88 Å and 3 Tl (1 at 3.27 and 2 at 3.29 Å)", "Se2": "2 Y at 2.87 Å, 1 Sb at 2.87 Å and 3 Tl (1 at 3.27 and 2 at 3.28 Å)"}, "lowest_mixture_of_other_formulas": [{"formula": "TlYSe2", "space_group": "R-3m", "share_of_atoms": 0.667, "formation_energy_eV_per_atom": -1.608, "structure_is_from": "the Materials Project"}, {"formula": "TlSbSe2", "space_group": "P2_1/m", "share_of_atoms": 0.333, "formation_energy_eV_per_atom": -0.389, "structure_is_from": "the Materials Project"}], "energy_above_that_mixture_meV_per_atom": 3}, "notes_on_the_results": {"notes": ["Through its 6 Se, each Tl shares edges with 6 Tl, 4 Y and 2 Sb, and corners with 4 Y and 2 Sb. Through its 6 Se, Y shares edges with 6 Tl, 3 Y and 3 Sb, and corners with 6 Tl. Through its 6 Se, Sb shares edges with 6 Tl and 6 Y, and corners with 6 Tl.", "The formation energy is relative to hcp Tl, hcp Y (ferromagnetic in r²SCAN+rVV10, unlike the real metal; the moments lower that metal by about 40 meV per Y atom), rhombohedral Sb and trigonal Se.", "No moments survive from a start with parallel spins.", "The band gap is indirect, from the zone-boundary point k = (0, 0, 0.5) to the zone-boundary point k = (0, 1, 0). The least direct gap lies at the zone-boundary point k = (0, 1, 0). Here k is in the reciprocal axes of the conventional cell."], "on_the_method": {"known_error": "On compounds with a large volume per atom in our tests, it missed measured formation enthalpies by 0.06 eV per atom and volumes by 1.7% on average. Its competing phases and elements may have used any of our builds. Put on one zero, their energies agreed within 0.13 meV per atom in nine of ten, but about one magnetic run in fifty ended in another state."}}, "run_times": {"relaxation_and_ground_state": ["The learned potential PET-MAD, first guess at the structure, which DFT may not use (12 atoms): 9 s on 4 vCPUs (AMD EPYC).", "Our DFT code, r²SCAN+rVV10 single point, 2 runs (12 atoms): 8 s (3×3×3 k-mesh) and 26 s (30 k-points, spin-polarised) on 4 vCPUs.", "Our DFT code, r²SCAN+rVV10 relaxation, 2 runs (12 atoms): 9 s (30 k-points, 6 steps) and 12 s (108 k-points, 4 steps) on 16 vCPUs (AMD EPYC).", "Our DFT code, r²SCAN+rVV10 single point with band energies (12 atoms, 30 k-points, bands at 69 k-points): 9 s on 16 vCPUs (Intel Xeon).", "Our DFT code, r²SCAN+rVV10 single point with band energies (12 atoms, 30 k-points, bands at 11 k-points): 11 s on 4 vCPUs (AMD EPYC).", "Our DFT code, r²SCAN+rVV10+SOC single point with band energies, 2 runs (12 atoms, 3×3×3 k-mesh): 9 s (with a search for the band edges over many further k-points) and 13 s (bands at 11 k-points) on 16 vCPUs (AMD EPYC).", "Together these used 17 vCPU-minutes."]}}